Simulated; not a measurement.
{"formula": "Y6SnAs2Se3", "space_group": "C2/m", "property": "Mössbauer parameters", "of": {"nucleus": "119Sn"}, "method": {"name": "r²SCAN+rVV10", "program": "dft", "known_error": "In our tests its isomer shifts missed 27 measured ones by 0.12 mm/s on average, and its splittings were typically a quarter off, and too large for tin(II)."}, "notes": ["The parameters are for atoms at rest. Velocities are for the γ ray of 23.87 keV. The splitting has the sign of eQVzz, for the excited level's tabulated quadrupole moment Q of −132 mb (Stone, IAEA, INDC(NDS)-0833, 2021).", "The isomer shift is against CaSnO₃ or SnO₂, from the density at the nucleus by a straight line that is fitted to the measured shifts of 27 sites. How well it ranks similar crystals hasn't been tested.", "Spin–orbit coupling is left out, which can move the gradients at and beside Sn. In our tests it moved some heavy elements' by next to nothing, and Bi's in Bi₂Se₃ by over half."], "caution": "Some of these results are doubtful; see the notes after them.", "structure": {"cell": {"a": 18.031, "b": 4.134, "c": 8.292, "beta": 103.2}, "sites": [["Y", "4i", 0.1684, 0, 0.0937], ["Y", "4i", 0.1703, 0, 0.5766], ["Y", "4i", 0.497, 0, 0.7441], ["Sn", "2a", 0, 0, 0], ["As", "4i", 0.3323, 0, 0.6645], ["Se", "2c", 0, 0, 0.5], ["Se", "4i", 0.3334, 0, 0.1681]], "relaxed_in": "r²SCAN+rVV10", "starting_structure": "a calculated one from the Alexandria database"}, "values": {"sites": {"Sn": {"isomer_shift_mm_per_s": 1.9, "quadrupole_splitting_mm_per_s": 0.11}}}, "ground_state": {"method": "r²SCAN+rVV10", "program": "dft", "energy_above_hull_meV_per_atom": 17, "magnetic_order": "none"}, "notes_on_the_results": {"notes": ["At Sn, a coarser mesh of k-points changes the quadrupole splitting by 0.04 mm/s.", "So its gradient, in 10²¹ V/m², isn't given as a value: Vzz = −1.23 at 41° to its shortest bond (to Y) and η = 0.67.", "By Löwdin's projections, Sn's valence shell holds 1.34 s and 3.37 p electrons, of which the p orbital along the axis of Vzz holds 1.13 electrons, and the two across it 1.12 each on average. These counts move charge from anions to cations, so they compare only between sites with like neighbours, and to about 0.03 electron. In our tests an imbalance of under 0.2 electron followed the gradient poorly. In a few test crystals an s electron was worth about +3.6 mm/s of shift, and a p electron −0.4."]}, "run_times": {"this_property": ["r²SCAN+rVV10 single point with electric field gradients, 2 runs (12 atoms): 19 s (288 k-points) and 38 s (648 k-points) on 16 vCPUs (AMD EPYC).", "r²SCAN+rVV10 single point (12 atoms, 288 k-points): 22 s on 16 vCPUs (AMD EPYC).", "Together these used 21 vCPU-minutes."]}}